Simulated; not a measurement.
{"formula": "AsI3F6", "space_group": "P-1", "property": "effective masses", "method": {"name": "r²SCAN+rVV10 without spin–orbit coupling or phonons, as the bare bands' conductivity masses, averaged over each edge's carriers at 300 K", "program": "The DFT code and BoltzTraP2 26.3.1", "known_error": "We have no test on crystals of molecules or on bands as narrow as its electrons', whose masses depend strongly on the functional, and whose real carriers often hop as small polarons."}, "notes": ["A carrier's mass is the harmonic mean over directions.", "The distance to the next band is the least at one k-point, among the states within 0.1 eV of the edge.", "Spin–orbit coupling on its heavy atoms can change the masses markedly.", "Coordinates of k are in the reciprocal axes of the conventional cell."], "caution": "The crystal's structure or ground state is in some doubt; see the notes after the results.", "structure": {"cell": {"a": 5.667, "b": 7.933, "c": 10.324, "alpha": 90.88, "beta": 77.01, "gamma": 78.87}, "sites": [["As", "2i", 0.0466, 0.2306, 0.1912], ["I", "2i", 0.2712, 0.2371, 0.5323], ["I", "2i", 0.3155, 0.159, 0.7797], ["I", "2i", 0.405, 0.6268, 0.166], ["F", "2i", 0.0259, 0.0425, 0.2756], ["F", "2i", 0.078, 0.4187, 0.1089], ["F", "2i", 0.1643, 0.8104, 0.8965], ["F", "2i", 0.1845, 0.6539, 0.6835], ["F", "2i", 0.2688, 0.269, 0.2772], ["F", "2i", 0.2873, 0.1135, 0.0681]], "relaxed_in": "r²SCAN+rVV10", "starting_structure": "a measured one from the Crystallography Open Database"}, "values": {"electron_mass_mₑ": 4.5, "electron_masses_by_direction_mₑ": {"at 17° from [111]": 2.4, "at 19° from [11−1]": 5.4, "at 17° from [1−10]": 18}, "electron_density_of_states_mass_mₑ": 6.5, "effective_density_of_conduction_states_at_300_K_per_cm3": 4.1e+20, "conduction_bottom_at": "near k = (0.25, 0.34, −0.27)", "distance_to_the_next_conduction_band_eV": 0.02, "hole_mass_mₑ": 2.6, "hole_masses_by_direction_mₑ": {"at 10° from [111]": 1.4, "at 30° from the normal to the bc plane": 2.4, "at 18° from [01−1]": 40}, "hole_density_of_states_mass_mₑ": 4.1, "effective_density_of_valence_states_at_300_K_per_cm3": 2.1e+20, "valence_top_at": "zone-boundary point k = (0.5, 0, 0.5)", "distance_to_the_next_valence_band_eV": 0.08}, "ground_state": {"method": "r²SCAN+rVV10", "program": "dft", "energy_above_hull_meV_per_atom": 6, "magnetic_order": "none"}, "notes_on_the_results": {"notes": ["The remaining notes are on the crystal's structure and ground state.", "Its volume ends 8% smaller than in the measured structure from which it began. The calculation leaves out thermal and zero-point expansion.", "In our tests on crystals of molecules, so narrow a gap in r²SCAN+rVV10 was typically 25 to 40% narrower than HSE06's, which may itself be too narrow."]}, "run_times": {"this_property": ["r²SCAN+rVV10 single point with band energies, 6 runs (20 atoms, 24 k-points): from 6 s (bands at 1 k-point) to 59 s (bands at 320 k-points) on 16 vCPUs, summing to 2.9 min.", "BoltzTraP2, band interpolation and Boltzmann transport (20 atoms, 7 bands, 584 irreducible k-points): 7 s on 4 vCPUs (AMD EPYC).", "Together these used 47 vCPU-minutes."]}}